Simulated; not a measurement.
{"formula": "CeOs4P12", "space_group": "Im-3", "property": "formation and cohesive energy", "units": {"formation energy": "eV per atom", "cohesive energy": "eV per atom"}, "notes": ["These energies are for 0 K, without zero-point motion, and without spin–orbit coupling unless their method names it.", "The starting structure is a calculated one from the Materials Project, with 17 atoms in the primitive cell.", "Each ground state has the lowest of a few collinear magnetic orders, which needn't be the real crystal's.", "A method without structure_from relaxed the crystal itself. Its time sums all of its runs on this crystal, with any search of magnetic orders. A method with structure_from starts from that ground state, whose runs its time leaves out, and so does one with relaxed_again_from, which then relaxes the crystal by its own method. Runs on elements and free atoms, which many crystals share, are mostly left out too. Machines differ, so like runs' times can differ severalfold. K-points are counted before symmetry."], "calculated": {"the local density approximation": [{"method": "LDA", "program": "our DFT code", "notes": ["Its PAW files were made for PBE, and in tests two programs' LDA formation energies typically differed by 0.01 eV per atom, and by 0.02 in oxides."], "values": {"formation energy": -0.722}, "magnetic_order": "none", "vCPU_hours": 0.25, "longest_run": "Our DFT code, LDA single point (34 atoms, 32 k-points, spin-polarised, light settings): 30 s on 16 vCPUs (AMD EPYC)"}], "GGAs": [{"method": "AM05", "program": "VASP 6.6.1", "values": {"formation energy": -0.702}, "magnetic_order": "none"}, {"method": "BLYP", "program": "our DFT code", "values": {"formation energy": -0.524}, "magnetic_order": "none", "vCPU_hours": 0.21, "longest_run": "Our DFT code, BLYP single point (34 atoms, 32 k-points, spin-polarised, light settings): 29 s on 4 vCPUs (AMD EPYC)"}, {"method": "PBE", "program": "our DFT code", "values": {"formation energy": -0.651}, "magnetic_order": "none", "vCPU_hours": 0.24, "longest_run": "Our DFT code, PBE single point (34 atoms, 32 k-points, spin-polarised, light settings): 28 s on 16 vCPUs (AMD EPYC)"}, {"method": "PBEsol", "program": "our DFT code", "values": {"formation energy": -0.708}, "magnetic_order": "none", "vCPU_hours": 0.2, "longest_run": "Our DFT code, PBEsol single point (34 atoms, 3×3×3 k-mesh, spin-polarised, light settings): 22 s on 4 vCPUs (AMD EPYC)"}, {"method": "revPBE", "program": "our DFT code", "values": {"formation energy": -0.608}, "magnetic_order": "none", "vCPU_hours": 0.21, "longest_run": "Our DFT code, revPBE relaxation (17 atoms, 5×5×5 k-mesh, 6 steps): 24 s on 4 vCPUs (AMD EPYC)"}, {"method": "RPBE", "program": "our DFT code", "values": {"formation energy": -0.592}, "magnetic_order": "none", "vCPU_hours": 0.2, "longest_run": "Our DFT code, RPBE single point (17 atoms, 4×4×4 k-mesh, spin-polarised, light settings): 39 s on 4 vCPUs (AMD EPYC)"}], "GGAs with dispersion forces": [{"method": "BEEF-vdW", "program": "VASP 6.6.1", "values": {"formation energy": -0.595}, "magnetic_order": "none"}, {"method": "optB86b-vdW", "program": "VASP 6.6.1", "values": {"formation energy": -0.653}, "magnetic_order": "none"}, {"method": "optB88-vdW", "program": "VASP 6.6.1", "values": {"formation energy": -0.625}, "magnetic_order": "none"}, {"method": "PBE+D3", "program": "our DFT code", "values": {"formation energy": -0.721}, "magnetic_order": "none", "vCPU_hours": 0.21, "longest_run": "Our DFT code, PBE+D3 single point (17 atoms, 32 k-points, spin-polarised): 21 s on 4 vCPUs (AMD EPYC)"}, {"method": "rev-vdW-DF2", "program": "VASP 6.6.1", "values": {"formation energy": -0.653}, "magnetic_order": "none"}, {"method": "revPBE+D3", "program": "our DFT code", "values": {"formation energy": -0.759}, "magnetic_order": "none", "vCPU_hours": 0.28, "longest_run": "Our DFT code, revPBE+D3 single point (34 atoms, 32 k-points, spin-polarised, light settings): 36 s on 16 vCPUs (Intel Xeon)"}, {"method": "rVV10", "program": "VASP 6.6.1", "values": {"formation energy": -0.569}, "magnetic_order": "none"}, {"method": "vdW-DF-cx", "program": "VASP 6.6.1", "values": {"formation energy": -0.672}, "magnetic_order": "none"}, {"method": "vdW-DF2", "program": "VASP 6.6.1", "values": {"formation energy": -0.476}, "magnetic_order": "ferrimagnetic, undecided"}, {"method": "vdW-DF3-opt2", "program": "VASP 6.6.1", "values": {"formation energy": -0.658}, "magnetic_order": "none"}], "meta-GGAs": [{"method": "LAK", "program": "VASP 6.6.1", "values": {"formation energy": -0.621}, "magnetic_order": "antiferromagnetic", "notes_on_the_results": {"notes": ["Its formation energy is from fcc Ce (space group Fm-3m, antiferromagnetic in LAK), hcp Os (space group P6_3/mmc) and black P (space group Cmce; measured enthalpies usually start from red P or else from white P, which lies higher)."]}}, {"method": "MS2", "program": "VASP 6.6.1", "values": {"formation energy": -0.573}, "magnetic_order": "antiferromagnetic, undecided"}, {"method": "OFR2", "program": "VASP 6.6.1", "notes": ["In our tests this functional took one or more elements, which it isn't run on, to energies that seem too low by over 0.1 eV per atom. A compound could do the same."], "values": {"formation energy": -0.671}, "magnetic_order": "none"}, {"method": "revTPSS", "program": "VASP 6.6.1", "notes": ["In our tests this functional took one or more elements, which it isn't run on, to energies that seem too low by over 0.1 eV per atom. A compound could do the same."], "values": {"formation energy": -0.609}, "magnetic_order": "none"}, {"method": "r²SCAN", "program": "our DFT code", "values": {"formation energy": -0.717, "cohesive energy": 5.25}, "magnetic_order": "antiferromagnetic", "vCPU_hours": 2.4, "longest_run": "Our DFT code, r²SCAN single point (17 atoms, 32 k-points, spin-polarised): 83 s on 4 vCPUs (AMD EPYC)"}, {"method": "r²SCAN+D3", "program": "our DFT code", "values": {"formation energy": -0.754}, "magnetic_order": "antiferromagnetic", "vCPU_hours": 2.8, "longest_run": "Our DFT code, r²SCAN+D3 single point with band energies (34 atoms, 108 k-points, bands at 23 k-points, spin-polarised): 2.1 min on 16 vCPUs (AMD EPYC)"}, {"method": "r²SCAN+D4", "program": "our DFT code", "values": {"formation energy": -0.746}, "magnetic_order": "antiferromagnetic", "vCPU_hours": 3.7, "longest_run": "Our DFT code, r²SCAN+D4 relaxation (17 atoms, 6×6×6 k-mesh, spin-polarised, 4 steps): 2.2 min on 16 vCPUs (Intel Xeon)"}, {"method": "r²SCAN+rVV10", "program": "our DFT code", "values": {"formation energy": -0.723, "cohesive energy": 5.5}, "magnetic_order": "antiferromagnetic", "vCPU_hours": 4.6, "longest_run": "Our DFT code, r²SCAN+rVV10 relaxation (17 atoms, 6×6×6 k-mesh, spin-polarised, 4 steps): 2.2 min on 16 vCPUs (Intel Xeon)"}, {"method": "r²SCAN+rVV10, corrected for spin–orbit coupling", "program": "our DFT code", "structure_from": "r²SCAN+rVV10", "spin_orbit_shift_from": {"formation energy": "r²SCAN+rVV10+SOC in our DFT code"}, "values": {"formation energy": -0.713}, "vCPU_hours": 3.9, "longest_run": "Our DFT code, r²SCAN+rVV10+SOC single point with band energies (34 atoms, 3×3×3 k-mesh, bands at 9 k-points): 14 min on 16 vCPUs (Intel Xeon)"}, {"method": "r²SCAN, corrected for spin–orbit coupling", "program": "our DFT code", "structure_from": "r²SCAN", "spin_orbit_shift_from": {"formation energy": "r²SCAN+SOC in our DFT code"}, "values": {"formation energy": -0.707}, "vCPU_hours": 6.9, "longest_run": "Our DFT code, r²SCAN+SOC single point with band energies (34 atoms, 3×3×3 k-mesh, bands at 10 k-points): 26 min on 16 vCPUs (AMD EPYC)"}], "hybrid functionals": [{"method": "B3LYP", "program": "our DFT code", "notes": ["Elemental Ce has several states of the f electrons in B3LYP, and we haven't checked that the lowest is found. So a formation energy is less sure than usual."], "values": {"formation energy": -0.63}, "magnetic_order": "antiferromagnetic", "vCPU_hours": 27, "longest_run": "Our DFT code, B3LYP single point (34 atoms, 16 k-points, spin-polarised): 23 min on 16 vCPUs (Intel Xeon)", "notes_on_the_results": {"notes": ["Its formation energy is from double hcp Ce (space group P6_3/mmc, ferromagnetic in the lowest state that our search found in B3LYP; B3LYP puts this form 18 meV per atom lower than fcc Ce), hcp Os (space group P6_3/mmc) and black P (space group Cmce; measured enthalpies usually start from red P or else from white P, which lies higher)."]}}, {"method": "HSE06", "program": "our DFT code", "notes": ["Elemental Ce has several states of the f electrons in HSE06, and we haven't checked that the lowest is found. So a formation energy is less sure than usual."], "values": {"formation energy": -0.761}, "magnetic_order": "antiferromagnetic", "vCPU_hours": 35, "longest_run": "Our DFT code, HSE06 relaxation (34 atoms, 16 k-points, spin-polarised, 5 steps): 39 min on 16 vCPUs (Intel Xeon)", "notes_on_the_results": {"notes": ["Its formation energy is from distorted fcc Ce (space group I4/mmm, ferromagnetic in the lowest state that our search found in HSE06), hcp Os (space group P6_3/mmc) and black P (space group Cmce; measured enthalpies usually start from red P or else from white P, which lies higher)."]}}, {"method": "HSE06+D3", "program": "our DFT code", "notes": ["Elemental Ce has several states of the f electrons in HSE06+D3, and we haven't checked that the lowest is found. So a formation energy is less sure than usual."], "values": {"formation energy": -0.849}, "magnetic_order": "antiferromagnetic", "vCPU_hours": 26, "longest_run": "Our DFT code, HSE06+D3 relaxation (34 atoms, 16 k-points, spin-polarised, 5 steps): 43 min on 16 vCPUs (Intel Xeon)", "notes_on_the_results": {"notes": ["Its formation energy is from distorted fcc Ce (space group I4/mmm, ferromagnetic in the lowest state that our search found in HSE06+D3), hcp Os (space group P6_3/mmc) and black P (space group Cmce; measured enthalpies usually start from red P or else from white P, which lies higher)."]}}, {"method": "HSEsol", "program": "our DFT code", "notes": ["Elemental Ce has several states of the f electrons in HSEsol, and we haven't checked that the lowest is found. So a formation energy is less sure than usual."], "values": {"formation energy": -0.804}, "magnetic_order": "antiferromagnetic", "vCPU_hours": 34, "longest_run": "Our DFT code, HSEsol relaxation (34 atoms, 16 k-points, spin-polarised, 5 steps): 44 min on 16 vCPUs (Intel Xeon)", "notes_on_the_results": {"notes": ["Its formation energy is from fcc Ce (space group Fm-3m, ferromagnetic in the lowest state that our search found in HSEsol), hcp Os (space group P6_3/mmc) and black P (space group Cmce; measured enthalpies usually start from red P or else from white P, which lies higher)."]}}, {"method": "PBE0", "program": "our DFT code", "notes": ["Elemental Ce has several states of the f electrons in PBE0, and we haven't checked that the lowest is found. So a formation energy is less sure than usual."], "values": {"formation energy": -0.77}, "magnetic_order": "antiferromagnetic", "vCPU_hours": 25, "longest_run": "Our DFT code, PBE0 relaxation (34 atoms, 16 k-points, spin-polarised, 5 steps): 21 min on 16 vCPUs (Intel Xeon)", "notes_on_the_results": {"notes": ["Its formation energy is from double hcp Ce (space group P6_3/mmc, ferromagnetic in the lowest state that our search found in PBE0; PBE0 puts this form 16 meV per atom lower than fcc Ce), hcp Os (space group P6_3/mmc) and black P (space group Cmce; measured enthalpies usually start from red P or else from white P, which lies higher)."]}}, {"method": "r²SCAN0", "program": "our DFT code", "notes": ["Elemental Ce has several states of the f electrons in r²SCAN0, and we haven't checked that the lowest is found. So a formation energy is less sure than usual."], "values": {"formation energy": -0.811}, "magnetic_order": "ferrimagnetic", "vCPU_hours": 24, "longest_run": "Our DFT code, r²SCAN0 relaxation (34 atoms, 16 k-points, spin-polarised, 5 steps): 31 min on 16 vCPUs (Intel Xeon)", "notes_on_the_results": {"notes": ["Its formation energy is from distorted fcc Ce (space group I4/mmm, ferromagnetic in the lowest state that our search found in r²SCAN0), hcp Os (space group P6_3/mmc) and black P (space group Cmce; measured enthalpies usually start from red P or else from white P, which lies higher)."]}}, {"method": "r²SCANh", "program": "our DFT code", "notes": ["Elemental Ce has several states of the f electrons in r²SCANh, and we haven't checked that the lowest is found. So a formation energy is less sure than usual."], "values": {"formation energy": -0.758}, "magnetic_order": "antiferromagnetic", "vCPU_hours": 31, "longest_run": "Our DFT code, r²SCANh single point (34 atoms, 16 k-points, spin-polarised): 16 min on 16 vCPUs (AMD EPYC)", "notes_on_the_results": {"notes": ["Its formation energy is from double hcp Ce (space group P6_3/mmc, ferrimagnetic in the lowest state that our search found in r²SCANh; r²SCANh puts this form 228 meV per atom lower than fcc Ce), hcp Os (space group P6_3/mmc) and black P (space group Cmce; measured enthalpies usually start from red P or else from white P, which lies higher)."]}}, {"method": "HSE06, corrected for spin–orbit coupling", "program": "our DFT code", "structure_from": "HSE06", "spin_orbit_shift_from": {"formation energy": "r²SCAN+SOC in our DFT code"}, "notes": ["Elemental Ce has several states of the f electrons in HSE06, and we haven't checked that the lowest is found. So a formation energy is less sure than usual."], "values": {"formation energy": -0.751}, "vCPU_hours": 2.0, "longest_run": "Our DFT code, r²SCAN+SOC single point with band energies (34 atoms, 3×3×3 k-mesh, bands at 9 k-points): 7.3 min on 16 vCPUs (AMD EPYC)", "notes_on_the_results": {"notes": ["Its formation energy is from distorted fcc Ce (space group I4/mmm, ferromagnetic in the lowest state that our search found in HSE06), hcp Os (space group P6_3/mmc) and black P (space group Cmce; measured enthalpies usually start from red P or else from white P, which lies higher)."]}}]}, "notes_on_the_results": {"notes_on_several_methods": [{"methods": ["LDA", "AM05", "BLYP", "PBE", "PBEsol", "revPBE", "RPBE", "BEEF-vdW", "optB86b-vdW", "optB88-vdW", "PBE+D3", "rev-vdW-DF2", "revPBE+D3", "rVV10", "vdW-DF-cx", "vdW-DF2", "vdW-DF3-opt2", "MS2", "OFR2", "revTPSS", "r²SCAN", "r²SCAN+D3", "r²SCAN+D4", "r²SCAN+rVV10", "SCAN", "r²SCAN+rVV10, corrected for spin–orbit coupling", "r²SCAN, corrected for spin–orbit coupling"], "note": "Its formation energy is from fcc Ce (space group Fm-3m), hcp Os (space group P6_3/mmc) and black P (space group Cmce; measured enthalpies usually start from red P or else from white P, which lies higher)."}]}}